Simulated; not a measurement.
{"formula": "Cs2GdYS4", "space_group": "P-3m1", "property": "altermagnetism and spin splitting", "method": {"name": "r²SCAN+rVV10", "program": "dft", "known_error": "Its classing of a given order agreed with a second analysis for all 137 antiferromagnets in our tests, so it is as sure as the calculated order and structure."}, "notes": ["These values belong to the calculated collinear order, which may well not be the real one, and another order would have others.", "The remaining notes are on the crystal's structure and ground state.", "The gap in r²SCAN+rVV10 is typically 20 to 30% too narrow, by our tests.", "r²SCAN+rVV10 can choose the wrong magnetic order, or give one to a crystal that really has none."], "values": {"is_altermagnet": false, "largest_spin_moment_within_a_sphere_μB": 6.97}, "structure": {"cell": {"a": 4.082, "c": 16.02}, "sites": [["Cs", "2d", "1/3", "2/3", 0.2508], ["Gd", "1a", 0, 0, 0], ["Y", "1b", 0, 0, 0.5], ["S", "2d", "1/3", "2/3", 0.5912], ["S", "2d", "1/3", "2/3", 0.907]], "relaxed_in": "r²SCAN+rVV10", "starting_structure": "a calculated one from the Open Quantum Materials Database"}, "ground_state": {"method": "r²SCAN+rVV10", "program": "dft", "energy_above_hull_meV_per_atom": 0, "magnetic_order": "antiferromagnetic"}, "notes_on_the_results": {"notes": ["In the calculated order, spins are opposed in 2/3 of the Gd–Gd pairs at 4.08 Å. The real crystal's pattern can be another.", "It isn't an altermagnet, since a translation takes one spin's atoms to the other's, which makes the two spins' bands the same at every k-point. None of the orders that were searched is one."]}}